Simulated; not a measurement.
{"formula": "K2Al2Si3O10", "space_group": "Fdd2", "property": "dielectric response", "method": {"name": "r²SCAN perturbation theory, at 0 K", "program": "dft", "known_error": "In our tests against measurements, in r²SCAN, electronic permittivities of main-group and closed-shell compounds were typically 4% too high (65 crystals), and static ones under 20 were 4% off (85, mostly measured at room temperature)."}, "notes": ["The indices and the reflectance, at normal incidence, hold well below the gap and above the vibrations, and the polarisability is by Clausius and Mossotti's relation. A single permittivity is a mean over directions, and the single index and the reflectance follow from the mean electronic permittivity. The principal indices are listed lowest first, and the birefringence is their spread.", "Tensors have x along a and y in the plane of a and b, and a Born tensor is that of the atom at its site's listed position, with a row for each direction of the field. An element's sites are numbered in the structure's order.", "The listed frequencies are harmonic, at Γ and transverse, with each degenerate set given once. Stability away from Γ wasn't calculated.", "The static permittivity is for a cell that keeps its shape, so it leaves out any part from a piezoelectric strain.", "The remaining notes are on the crystal's structure and ground state.", "The gap in r²SCAN is typically 20 to 30% too narrow, by our tests."], "values": {"static_permittivity": 9.45, "electronic_permittivity": 2.29, "ionic_permittivity": 7.16, "refractive_index": 1.51, "principal_refractive_indices": [1.507, 1.512, 1.522], "birefringence": 0.015, "reflectance_below_the_gap": 0.042, "electronic_polarisability_Å3_per_formula_unit": 17.9, "static_permittivity_tensor": [[12.4, 0, 0], [0, 6.82, 0], [0, 0, 9.11]], "electronic_permittivity_tensor": [[2.27, 0, 0], [0, 2.29, 0], [0, 0, 2.32]], "born_charges_e": [{"site": "K", "mean": 1.2, "tensor": [[1.21, 0.01, 0.01], [0.01, 1.21, 0.01], [0, 0.01, 1.2]]}, {"site": "Al", "mean": 2.59, "tensor": [[2.47, 0.51, -0.04], [0.24, 2.71, 0.05], [0.12, 0.04, 2.6]]}, {"site": "Si1", "mean": 3.06, "tensor": [[2.79, -0.07, 0], [0.05, 2.74, 0], [0, 0, 3.65]]}, {"site": "Si2", "mean": 2.94, "tensor": [[2.98, -0.18, 0], [-0.48, 2.88, -0.01], [0, 0.14, 2.95]]}, {"site": "O1", "mean": -1.66, "tensor": [[-1.19, -0.33, 0.19], [-0.28, -1.68, 0.42], [0.19, 0.55, -2.11]]}, {"site": "O2", "mean": -1.64, "tensor": [[-1.9, -0.46, -0.08], [-0.46, -1.84, -0.06], [-0.06, -0.04, -1.19]]}, {"site": "O3", "mean": -1.65, "tensor": [[-1.93, -0.27, 0.43], [-0.15, -1.44, 0.24], [0.5, 0.28, -1.58]]}, {"site": "O4", "mean": -1.69, "tensor": [[-1.67, 0.25, -0.64], [0.33, -1.15, 0.17], [-0.71, 0.13, -2.27]]}, {"site": "O5", "mean": -1.62, "tensor": [[-1.36, 0.08, 0.16], [0.22, -2.06, -0.39], [0.2, -0.45, -1.43]]}], "infrared_active_frequencies_cm-1": [41, 44, 52, 79, 82, 84, 91, 92, 94, 118, 125, 132, 133, 135, 146, 148, 161, 187, 201, 202, 209, 240, 256, 267, 273, 276, 298, 298, 299, 326, 332, 340, 354, 370, 373, 396, 410, 412, 422, 435, 447, 455, 461, 493, 536, 570, 606, 610, 615, 644, 666, 677, 684, 715, 723, 740, 742, 756, 772, 927, 931, 941, 974, 978, 991, 1002, 1022, 1024, 1040, 1045, 1046, 1065, 1097, 1111], "permittivity_that_each_adds": [2.61, 1.21, 0.33, 0.19, 0.1, 0.01, 0.04, 0.52, 0.18, 0.33, 0.0, 0.02, 0.09, 0.0, 0.07, 0.02, 0.01, 0.0, 0.01, 0.0, 0.01, 0.04, 0.02, 0.01, 0.0, 0.06, 0.0, 0.03, 0.0, 0.05, 0.0, 0.0, 0.01, 0.05, 0.08, 0.0, 0.05, 0.16, 0.01, 0.0, 0.01, 0.0, 0.0, 0.04, 0.0, 0.04, 0.01, 0.01, 0.1, 0.06, 0.01, 0.03, 0.05, 0.0, 0.0, 0.02, 0.01, 0.01, 0.0, 0.06, 0.02, 0.03, 0.05, 0.04, 0.01, 0.08, 0.0, 0.0, 0.02, 0.0, 0.06, 0.01, 0.03, 0.0], "other_optical_frequencies_cm-1": [37, 74, 96, 106, 124, 149, 182, 253, 295, 320, 337, 375, 409, 425, 490, 537, 606, 647, 733, 760, 953, 998, 1015, 1063, 1085], "highest_polar_longitudinal_frequency_cm-1": 1141}, "structure": {"cell": {"a": 16.891, "b": 18.171, "c": 6.496}, "sites": [["K", "16b", 0.0504, 0.1836, 0], ["Al", "16b", 0.035, 0.0977, 0.4847], ["Si", "8a", 0, 0, 0.8671], ["Si", "16b", 0.1063, 0.4716, 0.7427], ["O", "16b", 0.0422, 0.0637, 0.7353], ["O", "16b", 0.0524, 0.1936, 0.476], ["O", "16b", 0.0613, 0.4193, 0.9046], ["O", "16b", 0.0671, 0.4613, 0.5121], ["O", "16b", 0.1015, 0.057, 0.3095]], "relaxed_in": "r²SCAN", "starting_structure": "a calculated one from the Materials Project"}, "ground_state": {"method": "r²SCAN", "program": "dft", "energy_above_hull_meV_per_atom": 23, "magnetic_order": "none"}, "notes_on_the_results": {"notes": ["Of the 7.16 that the ions add to the mean permittivity, 2.61 comes from the vibration at 41 cm⁻¹ (kinetic energy 73% K and 19% O) and 1.21 from that at 44 cm⁻¹ (93% K). The polar vibrations' mean frequency, weighted by what each adds and taken over inverse squares, is 54 cm⁻¹.", "The lowest optical vibration's kinetic energy is 69% K and 28% O, and the highest one's 64% O and 36% Si."]}, "run_times": {"this_property": ["r²SCAN DFPT Γ-point phonons, permittivity and Born charges with their ground state (34 atoms, 24 k-points, further k-points of its own for the field's response): 94 s on 16 vCPUs (AMD EPYC)."]}}